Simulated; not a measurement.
{"material": "amorphous Si₇₁B₂₁Y₈ oxynitride with 64% N", "family": "silicate glasses and oxynitrides", "design": {"base": "Si", "second": "B", "second_percent": 21, "third": "Y", "third_percent": 8, "fourth": null, "fourth_percent": 0, "nitrogen": 64}, "nominal_atomic_percent": {"B": 8.73, "N": 37.39, "O": 21.03, "Si": 29.52, "Y": 3.33}, "method": "One cell of this glass, which learned potentials quenched from the melt and DFT then relaxed. One cell's values scatter about the glass's. Springs kept the hot anions from pairing. So fast a quench leaves more disorder than a real glass has, and the composition may really crystallise or unmix. VASP then calculated the cells in r²SCAN+rVV10 at one k-point, without spin. A cell counts as relaxed if no force is over 0.15 eV/Å. A learned potential proposes how the ions follow a strain or a field, and directions in which it slides are pinned. That can leave one cell's modulus a fifth too high. The moduli are Voigt's averages, an upper bound. Neighbours are counted within 1.32 times the cation's usual distance to its three nearest anions, and their means are over the cations. The mean bond length averages each kind of bond's median. The formation energy is from the elements' crystals and molecules, whose runs had their own cutoff and k-meshes, with no correction. The electrons' responses are plain r²SCAN's. The spectrum is of independent electrons on a finer mesh, with the empty bands raised by HSE06's shift. Tauc's line is fitted where α is 30,000 to 200,000 per cm, and no gap is given where it ends well below the cells' lowest transitions. The index is at 633 nm, from ε∞ in a finite field, with that spectrum's dispersion.", "check_against_measurements": {"summary": "Against measurements on dense films and bulk glasses of oxides and oxynitrides, this method's mean error, and its root-mean-square error in a change, were: density 1% low and 5% (45 cases); Young's modulus 18% low and 21% (29 cases); index 1% high and 3% (34 cases); dielectric constant κ 3% low and 37% (76 cases); Tauc gap 13% low and 23% (31 cases, and 1 with no value). Over amorphous materials of all sorts, they were 1% high and 2% for 50 bond lengths, and 1% high and 13% for 53 coordination numbers. No formation energy or thermal conductivity was compared.", "properties": {"density": {"bar": "met", "least_change_taken_as_resolved": "12%"}, "Young's modulus": {"bar": "missed, with an error in a change of 21% (23% among films), against a bar of 11% and 64% for predicting no change", "least_change_taken_as_resolved": "26%"}, "refractive index": {"bar": "missed, with an error in a change of 4.1% among films, against a bar of 3.5% and 19% for predicting no change", "least_change_taken_as_resolved": "7%"}, "dielectric constant κ": {"bar": "missed, with an error in a change of 37% (45% among films), against a bar of 15% and 90% for predicting no change", "least_change_taken_as_resolved": "57%"}, "Tauc gap": {"bar": "missed, with an error in a change of 23%, against a bar of 9% and 39% for predicting no change", "least_change_taken_as_resolved": "26%"}, "mean bond length": {"bar": "missed, with an error in a change of 2.7% among films, against a bar of 2% and 22% for predicting no change", "least_change_taken_as_resolved": "4%"}, "mean coordination number": {"bar": "missed, with an error in a change of 13% (15% among films), against a bar of 10% and 69% for predicting no change", "least_change_taken_as_resolved": "17%"}}}, "caution": "Some of these results are doubtful; see the notes after them.", "atoms_in_the_cell": {"B": 8, "N": 38, "O": 21, "Si": 30, "Y": 4}, "density_g_per_cm3": 3.063, "youngs_modulus_gpa": 169.479, "mean_coordination": 3.976, "mean_bond_length_angstrom": 1.76, "formation_energy_ev_per_atom": -1.738, "bulk_modulus_gpa": 119.149, "shear_modulus_gpa": 67.097, "failures": [], "structure_from_the_learned_potential": {"cubic_cell_side_angstrom": 10.539, "positions_angstrom": {"B": [[9.52, 5.763, 2.966], [1.175, 9.298, 9.393], [5.547, 3.319, 6.095], [2.95, 0.729, 5.047], [9.693, 1.249, 2.785], [10.378, 7.541, 1.453], [9.159, 1.533, 6.87], [6.586, 8.239, 5.123]], "N": [[5.498, 2.92, 7.465], [5.337, 5.862, 0.063], [5.513, 9.163, 5.514], [3.821, 2.627, 9.841], [2.362, 5.188, 5.629], [2.918, 10.087, 6.007], [6.223, 8.639, 0.384], [8.513, 5.786, 4.028], [6.517, 1.785, 9.724], [8.086, 1.948, 7.53], [3.99, 0.708, 4.035], [0.828, 6.353, 7.756], [8.871, 2.335, 3.081], [0.05, 1.024, 1.659], [10.505, 8.46, 9.353], [6.353, 6.795, 5.291], [7.802, 7.487, 8.725], [7.441, 4.576, 8.58], [2.794, 2.271, 2.067], [7.697, 8.65, 4.219], [5.153, 9.292, 2.848], [9.281, 6.991, 2.201], [7.709, 9.888, 8.753], [6.334, 6.876, 2.613], [2.469, 9.884, 2.292], [0.701, 7.412, 5.086], [8.888, 5.997, 6.684], [2.736, 4.739, 0.853], [1.986, 1.747, 5.074], [2.058, 1.567, 7.821], [9.689, 8.666, 6.827], [10.405, 4.708, 2.456], [3.864, 7.402, 1.417], [2.4, 9.248, 8.56], [3.551, 7.63, 4.237], [0.782, 6.684, 0.654], [10.253, 1.054, 6.362], [6.943, 4.024, 5.817]], "O": [[4.807, 0.589, 1.261], [2.375, 4.246, 8.343], [0.571, 3.595, 6.726], [3.05, 6.777, 9.42], [4.456, 0.517, 8.205], [5.109, 8.419, 8.612], [3.566, 7.543, 6.875], [0.071, 8.851, 1.729], [9.557, 5.778, 9.495], [7.683, 4.33, 1.958], [9.372, 1.051, 9.679], [2.001, 5.861, 3.094], [9.33, 3.147, 0.491], [1.071, 2.589, 10.06], [7.443, 10.377, 1.937], [9.472, 0.06, 3.638], [1.274, 10.286, 10.353], [4.854, 2.898, 5.049], [5.181, 3.329, 1.6], [6.748, 0.651, 4.207], [4.782, 4.993, 3.739]], "Si": [[10.305, 7.086, 6.515], [5.069, 1.915, 8.836], [5.264, 6.473, 3.936], [3.585, 8.54, 2.612], [9.005, 8.747, 8.378], [5.601, 7.174, 1.095], [1.311, 5.382, 1.664], [6.611, 8.6, 9.234], [2.312, 2.778, 9.028], [3.507, 0.798, 2.336], [7.906, 7.204, 3.211], [2.031, 6.49, 4.626], [8.365, 5.916, 8.367], [2.951, 0.121, 7.721], [7.847, 1.015, 9.051], [5.348, 10.296, 4.236], [3.659, 6.097, 0.257], [0.988, 10.132, 1.408], [3.557, 7.966, 8.455], [7.156, 3.416, 7.473], [5.925, 9.929, 1.446], [7.897, 10.204, 3.498], [1.081, 2.068, 6.469], [1.557, 4.916, 7.095], [3.884, 8.603, 5.721], [3.667, 3.197, 0.96], [7.7, 5.602, 5.523], [9.143, 3.615, 2.032], [0.325, 6.742, 9.443], [10.305, 1.891, 0.154]], "Y": [[6.534, 3.165, 3.473], [6.671, 4.029, 0.065], [0.335, 9.663, 5.275], [2.998, 3.611, 4.072]]}}, "structure_relaxed_by_dft": {"cubic_cell_side_angstrom": 10.528, "positions_angstrom": {"B": [[9.525, 5.763, 2.967], [1.178, 9.301, 9.386], [5.51, 3.324, 6.1], [2.949, 0.734, 5.051], [9.683, 1.263, 2.781], [10.367, 7.552, 1.434], [9.121, 1.541, 6.829], [6.591, 8.243, 5.134]], "N": [[5.478, 2.939, 7.473], [5.34, 5.845, 0.067], [5.507, 9.158, 5.512], [3.806, 2.604, 9.837], [2.357, 5.176, 5.616], [2.905, 10.072, 6.012], [6.226, 8.623, 0.378], [8.526, 5.793, 4.032], [6.51, 1.774, 9.714], [8.05, 1.944, 7.504], [3.983, 0.689, 4.037], [0.846, 6.347, 7.75], [8.85, 2.335, 3.084], [0.045, 1.045, 1.65], [10.498, 8.461, 9.35], [6.36, 6.795, 5.287], [7.804, 7.475, 8.714], [7.45, 4.56, 8.587], [2.782, 2.254, 2.066], [7.699, 8.655, 4.222], [5.152, 9.275, 2.834], [9.285, 6.993, 2.198], [7.695, 9.875, 8.739], [6.336, 6.868, 2.616], [2.463, 9.867, 2.284], [0.703, 7.404, 5.079], [8.893, 5.988, 6.688], [2.733, 4.725, 0.857], [1.979, 1.747, 5.079], [2.036, 1.55, 7.821], [9.702, 8.664, 6.828], [10.396, 4.698, 2.438], [3.871, 7.385, 1.417], [2.41, 9.227, 8.572], [3.551, 7.624, 4.235], [0.796, 6.69, 0.652], [10.218, 1.052, 6.337], [6.922, 4.034, 5.814]], "O": [[4.802, 0.583, 1.252], [2.395, 4.231, 8.322], [0.566, 3.59, 6.729], [3.045, 6.749, 9.413], [4.455, 0.515, 8.189], [5.106, 8.392, 8.598], [3.569, 7.523, 6.864], [0.065, 8.864, 1.701], [9.566, 5.78, 9.49], [7.658, 4.334, 1.976], [9.369, 1.059, 9.638], [1.997, 5.865, 3.091], [9.276, 3.142, 0.486], [1.05, 2.628, 10.047], [7.447, 10.355, 1.931], [9.478, 0.066, 3.63], [1.267, 10.307, 10.332], [4.822, 2.889, 5.053], [5.167, 3.31, 1.607], [6.744, 0.659, 4.194], [4.773, 4.993, 3.747]], "Si": [[10.304, 7.078, 6.513], [5.061, 1.909, 8.83], [5.273, 6.468, 3.942], [3.586, 8.525, 2.606], [9.003, 8.743, 8.375], [5.609, 7.159, 1.096], [1.311, 5.38, 1.658], [6.608, 8.58, 9.218], [2.302, 2.767, 9.018], [3.504, 0.785, 2.336], [7.91, 7.209, 3.216], [2.036, 6.486, 4.624], [8.367, 5.901, 8.368], [2.944, 0.112, 7.723], [7.836, 1.013, 9.026], [5.35, 10.278, 4.224], [3.664, 6.082, 0.263], [0.989, 10.144, 1.4], [3.552, 7.937, 8.447], [7.139, 3.425, 7.461], [5.927, 9.915, 1.435], [7.901, 10.201, 3.493], [1.061, 2.058, 6.468], [1.564, 4.909, 7.089], [3.881, 8.6, 5.721], [3.651, 3.18, 0.962], [7.705, 5.599, 5.522], [9.122, 3.615, 2.037], [0.345, 6.743, 9.433], [10.282, 1.902, 0.143]], "Y": [[6.502, 3.162, 3.477], [6.671, 4.008, 0.079], [0.345, 9.656, 5.252], [2.982, 3.603, 4.059]]}}, "notes_on_the_results": {"known_limit": "Over the 6 cells of amorphous Si₇₁B₂₁Y₈ oxynitride with 64% N, 6 of the 53 B atoms have only two neighbours. The learned potential's fast quench often leaves such atoms, so boron's coordination here, and the properties that depend on it, needn't be a real glass's."}, "run_times": ["melt and quench on the learned potential PET-MAD-S 1.6 (with VASP's single points, to correct its pressure), 6 runs (101 atoms): 7,053 to 9,040 s each on 4 vCPUs (AMD EPYC).", "r²SCAN+rVV10 relaxation in VASP, 6 runs (101 atoms): 235 to 444 s each on 16 vCPUs (AMD EPYC, Intel Xeon).", "r²SCAN response to a field in VASP, 4 runs (101 atoms): 1,202 to 1,887 s each on 16 vCPUs (AMD EPYC).", "r²SCAN+rVV10 force constants in VASP, 4 runs (101 atoms): 441 to 699 s each on 16 vCPUs (AMD EPYC, Intel Xeon).", "r²SCAN+rVV10 elastic constants in VASP, 6 runs (101 atoms): 547 to 1,086 s each on 16 vCPUs (AMD EPYC, Intel Xeon).", "HSE06 levels in VASP, 4 runs (101 atoms): 126 to 168 s each on 16 vCPUs (AMD EPYC).", "r²SCAN optical spectrum in VASP, 4 runs (101 atoms): 433 to 760 s each on 16 vCPUs (AMD EPYC, Intel Xeon)."]}